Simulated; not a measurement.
{"formula": "RbBa2CrCl8", "space_group": "P-1", "property": "refractive index and optical absorption", "method": {"name": "r²SCAN+U+rVV10 by independent particles, moved to HSE06's gap, without excitons, local fields, phonons or spin–orbit coupling", "program": "dft", "known_error": "We have no test on magnets, and in our tests on 54 other crystals with direct gaps over 1.2 eV, it missed the refractive index measured below the gap by 3% on average."}, "notes": ["In a magnet one shift for all transitions is crude, and those within an ion's own shell, which colour many such crystals, are missing.", "The onsets share the error of HSE06's gap. In our tests on 44 magnetic insulators of 3d metals, HSE06 missed the measured gap, mostly an edge of absorption, by 0.7 eV on average, and was usually too wide.", "The remaining notes are on the crystal's structure and ground state.", "In our tests on five chlorides and bromides, the gap in r²SCAN with a U was up to 1.5 eV too narrow.", "r²SCAN+U+rVV10 can choose the wrong magnetic order, or give one to a crystal that really has none."], "caution": "The crystal's structure or ground state is in some doubt; see the notes after the results.", "structure": {"cell": {"a": 6.63, "b": 6.118, "c": 9.073, "alpha": 66.85, "beta": 88.12, "gamma": 83.05}, "sites": [["Rb", "1a", 0, 0, 0], ["Ba", "2i", 0.4765, 0.6146, 0.7144], ["Cr", "1g", 0, 0.5, 0.5], ["Cl", "2i", 0.0133, 0.4071, 0.2708], ["Cl", "2i", 0.2379, 0.7693, 0.3811], ["Cl", "2i", 0.2673, 0.1884, 0.623], ["Cl", "2i", 0.6027, 0.7607, 0.9693]], "relaxed_in": "r²SCAN+U+rVV10 (U = 1 eV on Cr)", "starting_structure": "a calculated one from the Alexandria database"}, "values": {"refractive_index_at_long_wavelengths": 1.79, "electronic_permittivity": 3.2, "refractive_index_at_589_nm": 1.83, "refractive_index_at_589_nm_by_polarisation": {"at 30° from b": 1.8, "at 22° from a": 1.83, "at 18° from c": 1.85}, "birefringence_at_long_wavelengths": 0.04, "birefringence_at_589_nm": 0.043, "abbe_number": 28, "onset_of_direct_absorption_at_1_per_μm_eV": 3.52, "onset_above_band_gap_eV": 0.06, "onset_of_direct_absorption_at_10_per_μm_eV": 4.51, "direct_absorption_at_589_nm_per_μm": 0, "efficiency_of_an_ideal_solar_cell_0.5_μm_thick_by_direct_absorption_percent": 0.9}, "ground_state": {"method": "r²SCAN+U+rVV10", "program": "dft", "energy_above_hull_meV_per_atom": 64, "magnetic_order": "antiferromagnetic"}, "notes_on_the_results": {"notes": ["Every transition is moved up by 1.06 eV, which makes the least direct gap 3.46 eV, as in HSE06. That is also its band gap.", "The transition across r²SCAN+U+rVV10's least direct gap is forbidden or nearly so: its Kane energy 2|p|²/m is under 0.01 eV. The first transition at that point whose mean Kane energy is 1 eV or more lies 3.01 eV higher.", "Some polarisation reaches 1 per μm at 3.51 eV, and at 3.69 eV all of them do, a spread of 0.18 eV. The first polarisation lies at 39° from c and the last at 29° from a, 86° apart. In between, the strongest absorption falls back to 1.6 per μm, at 3.60 eV.", "Up to 10 eV, the mean ε₂, smoothed by 0.1 eV, has peaks of 0.18 at 3.7 eV, 1.1 at 4.7 eV, 2.4 at 6.8 eV and 3.5 at 8.7 eV.", "The remaining notes are on the crystal's structure and ground state.", "The crystal's relaxation moved far from the starting structure."]}, "run_times": {"this_property": ["HSE06 single point with band energies (24 atoms, 18 k-points, bands at 7 k-points, spin-polarised): 1.7 min on 32 vCPUs (Intel Xeon).", "r²SCAN+U+rVV10 single point with independent-particle optics (24 atoms, 60 k-points, 30-point k-mesh for the optics, 248 bands, k·p interpolation between the k-points, spin-polarised): 2.8 min on 16 vCPUs (Intel Xeon).", "r²SCAN+U+rVV10 single point with independent-particle optics (24 atoms, 60 k-points, 1 k-point for the optics, 74 empty bands, spin-polarised): 2.4 min on 16 vCPUs (Intel Xeon).", "Together these used 2.3 vCPU-hours."]}}